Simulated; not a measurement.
{"formula": "C15H18O5", "space_group": "P2_1", "property": "electric field gradients and quadrupole couplings", "method": {"name": "r²SCAN+rVV10", "program": "dft", "known_error": "In our tests on 74 crystals, 83 quadrupole couplings of various elements lay typically 10% from the measured ones, and within 25% four times in five, though small ones can be far off."}, "notes": ["The gradients are for atoms at rest. Vzz is the tensor's principal value of largest size. A coupling is the size of eQVzz/h, for the isotope's tabulated quadrupole moment Q (Stone, IAEA, INDC(NDS)-0833, 2021). A site's number counts its element's sites in the structure's order.", "Our tests had no ²H. Where water or a CH₃, NH₃ or NH₄ group turns, a measured coupling is an average, and can be far smaller.", "The remaining notes are on the crystal's structure and ground state.", "In a crystal of molecules, the gap in r²SCAN+rVV10 was typically 35 to 45% narrower than by G₀W₀ in our tests."], "caution": "Some of these results are doubtful; see the notes after them.", "structure": {"cell": {"a": 5.61, "b": 10.47, "c": 11.104, "beta": 89.84}, "sites": [["C", "2a", 0.0477, 0, 0.2024], ["C", "2a", 0.0564, 0.2488, 0.3642], ["C", "2a", 0.0473, 0.9621, 0.6962], ["C", "2a", 0.0801, 0.8549, 0.218], ["C", "2a", 0.0976, 0.3808, 0.3686], ["C", "2a", 0.1265, 0.6961, 0.7065], ["C", "2a", 0.15, 0.5542, 0.7156], ["C", "2a", 0.1853, 0.8266, 0.3411], ["C", "2a", 0.2452, 0.8028, 0.1211], ["C", "2a", 0.2346, 0.9143, 0.766], ["C", "2a", 0.2694, 0.7812, 0.7693], ["C", "2a", 0.3695, 0.2056, 0.5038], ["C", "2a", 0.3894, 0.9928, 0.8351], ["C", "2a", 0.4014, 0.3052, 0.0955], ["C", "2a", 0.4337, 0.4407, 0.098], ["H", "2a", 0.0193, 0.0646, 0.695], ["H", "2a", 0.0872, 0.1025, 0.0576], ["H", "2a", 0.0735, 0.8605, 0.4147], ["H", "2a", 0.1376, 0.5125, 0.6257], ["H", "2a", 0.1706, 0.8203, 0.0322], ["H", "2a", 0.1882, 0.2895, 0.8742], ["H", "2a", 0.2182, 0.0449, 0.2256], ["H", "2a", 0.2416, 0.4189, 0.4224], ["H", "2a", 0.2104, 0.7238, 0.3517], ["H", "2a", 0.2678, 0.7001, 0.1338], ["H", "2a", 0.3211, 0.5274, 0.7543], ["H", "2a", 0.2975, 0.2628, 0.5776], ["H", "2a", 0.3592, 0.8727, 0.3488], ["H", "2a", 0.3134, 0.4956, 0.042], ["H", "2a", 0.4193, 0.8488, 0.1272], ["H", "2a", 0.3603, 0.0953, 0.8335], ["H", "2a", 0.4493, 0.1193, 0.5408], ["H", "2a", 0.5048, 0.2591, 0.4538], ["O", "2a", 0.0086, 0.529, 0.9192], ["O", "2a", 0.1464, 0.2917, 0.7891], ["O", "2a", 0.1851, 0.1618, 0.4259], ["O", "2a", 0.2531, 0.2476, 0.035], ["O", "2a", 0.4516, 0.7308, 0.8356]], "relaxed_in": "r²SCAN+rVV10", "starting_structure": "a measured one from the Crystallography Open Database"}, "values": {"sites": {"C1": {"Vzz_1e21_V_per_m2": 3.13, "asymmetry": 0.37}, "C2": {"Vzz_1e21_V_per_m2": -3.42, "asymmetry": 0.08}, "C3": {"Vzz_1e21_V_per_m2": 3.03, "asymmetry": 0.12}, "C4": {"Vzz_1e21_V_per_m2": 3.4, "asymmetry": 0.05}, "C5": {"Vzz_1e21_V_per_m2": 1.67, "asymmetry": 0.44}, "C6": {"Vzz_1e21_V_per_m2": 1.52, "asymmetry": 0.06}, "C7": {"Vzz_1e21_V_per_m2": -0.98, "asymmetry": 0.96}, "C8": {"Vzz_1e21_V_per_m2": 0.43, "asymmetry": 0.59}, "C9": {"Vzz_1e21_V_per_m2": 0.59, "asymmetry": 0.76}, "C10": {"Vzz_1e21_V_per_m2": 1.82, "asymmetry": 0.32}, "C11": {"Vzz_1e21_V_per_m2": -3.71, "asymmetry": 0.48}, "C12": {"Vzz_1e21_V_per_m2": 4.61, "asymmetry": 0.05}, "C13": {"Vzz_1e21_V_per_m2": 4.26, "asymmetry": 0.23}, "C14": {"Vzz_1e21_V_per_m2": -3.82, "asymmetry": 0.38}, "C15": {"Vzz_1e21_V_per_m2": 1.99, "asymmetry": 0.96}, "H1": {"Vzz_1e21_V_per_m2": 2.83, "asymmetry": 0.06, "isotope": "2H", "quadrupole_coupling_size_MHz": 0.195, "highest_NQR_line_MHz": 0.15}, "H2": {"Vzz_1e21_V_per_m2": 3.67, "asymmetry": 0.17, "isotope": "2H", "quadrupole_coupling_size_MHz": 0.254, "highest_NQR_line_MHz": 0.201}, "H3": {"Vzz_1e21_V_per_m2": 2.84, "asymmetry": 0.03, "isotope": "2H", "quadrupole_coupling_size_MHz": 0.197, "highest_NQR_line_MHz": 0.149}, "H4": {"Vzz_1e21_V_per_m2": 2.79, "asymmetry": 0.04, "isotope": "2H", "quadrupole_coupling_size_MHz": 0.193, "highest_NQR_line_MHz": 0.146}, "H5": {"Vzz_1e21_V_per_m2": 2.8, "asymmetry": 0.04, "isotope": "2H", "quadrupole_coupling_size_MHz": 0.193, "highest_NQR_line_MHz": 0.147}, "H6": {"Vzz_1e21_V_per_m2": 3.67, "asymmetry": 0.16, "isotope": "2H", "quadrupole_coupling_size_MHz": 0.254, "highest_NQR_line_MHz": 0.2}, "H7": {"Vzz_1e21_V_per_m2": 2.59, "asymmetry": 0.04, "isotope": "2H", "quadrupole_coupling_size_MHz": 0.179, "highest_NQR_line_MHz": 0.136}, "H8": {"Vzz_1e21_V_per_m2": 2.94, "asymmetry": 0.09, "isotope": "2H", "quadrupole_coupling_size_MHz": 0.203, "highest_NQR_line_MHz": 0.157}, "H9": {"Vzz_1e21_V_per_m2": 2.84, "asymmetry": 0.03, "isotope": "2H", "quadrupole_coupling_size_MHz": 0.196, "highest_NQR_line_MHz": 0.149}, "H10": {"Vzz_1e21_V_per_m2": 2.83, "asymmetry": 0.03, "isotope": "2H", "quadrupole_coupling_size_MHz": 0.195, "highest_NQR_line_MHz": 0.148}, "H11": {"Vzz_1e21_V_per_m2": 2.79, "asymmetry": 0.02, "isotope": "2H", "quadrupole_coupling_size_MHz": 0.193, "highest_NQR_line_MHz": 0.146}, "H12": {"Vzz_1e21_V_per_m2": 2.62, "asymmetry": 0.09, "isotope": "2H", "quadrupole_coupling_size_MHz": 0.181, "highest_NQR_line_MHz": 0.14}, "H13": {"Vzz_1e21_V_per_m2": 2.81, "asymmetry": 0.04, "isotope": "2H", "quadrupole_coupling_size_MHz": 0.194, "highest_NQR_line_MHz": 0.148}, "H14": {"Vzz_1e21_V_per_m2": 2.7, "asymmetry": 0.07, "isotope": "2H", "quadrupole_coupling_size_MHz": 0.186, "highest_NQR_line_MHz": 0.143}, "H15": {"Vzz_1e21_V_per_m2": 2.8, "asymmetry": 0.04, "isotope": "2H", "quadrupole_coupling_size_MHz": 0.194, "highest_NQR_line_MHz": 0.147}, "H16": {"Vzz_1e21_V_per_m2": 2.77, "asymmetry": 0.03, "isotope": "2H", "quadrupole_coupling_size_MHz": 0.192, "highest_NQR_line_MHz": 0.145}, "H17": {"Vzz_1e21_V_per_m2": 2.8, "asymmetry": 0.09, "isotope": "2H", "quadrupole_coupling_size_MHz": 0.194, "highest_NQR_line_MHz": 0.15}, "H18": {"Vzz_1e21_V_per_m2": 2.68, "asymmetry": 0.08, "isotope": "2H", "quadrupole_coupling_size_MHz": 0.185, "highest_NQR_line_MHz": 0.143}, "O1": {"Vzz_1e21_V_per_m2": -16.5, "asymmetry": 0.95, "Vzz_axis": "at 90° to the line to its nearest atom, an H", "isotope": "17O", "quadrupole_coupling_size_MHz": 10.2, "highest_NQR_line_MHz": 2.73}, "O2": {"Vzz_1e21_V_per_m2": -16.5, "asymmetry": 0.88, "Vzz_axis": "at 88° to the line to its nearest atom, an H", "isotope": "17O", "quadrupole_coupling_size_MHz": 10.2, "highest_NQR_line_MHz": 2.75}, "O3": {"Vzz_1e21_V_per_m2": 17.3, "asymmetry": 0.58, "Vzz_axis": "at 30° to its shortest bond (to C)", "isotope": "17O", "quadrupole_coupling_size_MHz": 10.7, "highest_NQR_line_MHz": 3.03}, "O4": {"Vzz_1e21_V_per_m2": -13.4, "asymmetry": 0.41, "Vzz_axis": "at 89° to its shortest bond (to C)", "isotope": "17O", "quadrupole_coupling_size_MHz": 8.32, "highest_NQR_line_MHz": 2.42}, "O5": {"Vzz_1e21_V_per_m2": 15.2, "asymmetry": 0.1, "Vzz_axis": "at 27° to its shortest bond (to C)", "isotope": "17O", "quadrupole_coupling_size_MHz": 9.41, "highest_NQR_line_MHz": 2.82}}}, "ground_state": {"method": "r²SCAN+rVV10", "program": "dft", "energy_above_hull_meV_per_atom": 180, "magnetic_order": "none"}, "notes_on_the_results": {"notes": ["By Löwdin's projections, O1's p orbital along the axis of Vzz holds 1.92 electrons, and the two across it 1.50 each on average; O2's p orbital along the axis of Vzz holds 1.92 electrons, and the two across it 1.50 each on average; O3's p orbital along the axis of Vzz holds 1.25 electrons, and the two across it 1.72 each on average. These counts move charge from anions to cations, so they compare only between sites with like neighbours, and to about 0.03 electron. In our tests such counts followed large changes of a gradient, but not always those of about 10%.", "Where the asymmetry is near 1, Vzz's sign and axis say little.", "The remaining notes are on the crystal's structure and ground state.", "Its volume ends 7% smaller than in the measured structure from which it began. The calculation leaves out thermal and zero-point expansion."]}, "run_times": {"this_property": ["r²SCAN+rVV10 single point with electric field gradients (76 atoms, 72 k-points): 22 s on 16 vCPUs (AMD EPYC).", "r²SCAN+rVV10 single point (76 atoms, 72 k-points): 41 s on 16 vCPUs (AMD EPYC).", "Together these used 17 vCPU-minutes."]}}